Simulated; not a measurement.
{"formula": "AgInSeS", "space_group": "Cc", "property": "point defect", "of": {"defect": "Mn on In's site"}, "method": {"name": "HSE06 supercell at one k-point, with the atoms held where r²SCAN+rVV10 left them after a search in PBEsol, and corrected for its size", "program": "VASP 6.6.1, with our DFT code for the band gap and the permittivities, and pydefect 0.10.1 for the correction", "known_error": "Twelve levels of V to Ni in five semiconductors, none an oxide or halide, lay 0.2 eV too near the valence band on average and up to 0.75."}, "notes": ["Charges from +4 to −4 were calculated, in a supercell of 48 atoms whose images lie 11.1 Å apart. There, at one mean-value k-point, away from Γ, VASP relaxed 48 defect structures with PBEsol, and then, with r²SCAN+rVV10, the best at each charge that the defect held. A relaxation stops, often at its first step in the second functional, once it is predicted to gain under 4 meV more in the first or 8 meV in the second, and that gain is counted. One that runs out of steps may have up to 50 meV left. The size correction (after Kumagai and Oba) uses a static permittivity of 10.2 to 11.0 by axis.", "Where Mn has a partly filled d or f shell, its levels are less sure, since its structures and spins are r²SCAN's, and a hybrid too can misplace such a shell.", "Only the nearest neighbours are listed, so longer bonds may be left out.", "The remaining notes are on the crystal's structure and ground state.", "r²SCAN+rVV10 puts Cu's and Ag's filled d levels too high, so such a compound's gap is typically 0.6 to 1.1 eV too narrow, and can close."], "caution": "Some of these results are doubtful; see the notes after them.", "structure": {"cell": {"a": 8.453, "b": 8.481, "c": 7.111, "beta": 126.01}, "sites": [["Ag", "4a", 0, 0.1519, 0], ["In", "4a", 0.0113, 0.3753, 0.504], ["Se", "4a", 0.1328, 0.1187, 0.746], ["S", "4a", 0.1329, 0.3884, 0.2602]], "relaxed_in": "r²SCAN+rVV10", "starting_structure": "a calculated one from the Open Quantum Materials Database"}, "values": {"host_band_gap_eV": 1.22, "stable_charges": [0, -1], "transition_levels": [{"charges": "0/-1", "above_valence_band_eV": 0.25, "below_conduction_band_eV": 0.97}]}, "ground_state": {"method": "r²SCAN+rVV10", "program": "our DFT code", "energy_above_hull_meV_per_atom": 5, "magnetic_order": "none"}, "notes_on_the_results": {"notes": ["VASP then ran HSE06 on three of the defect's structures and on the perfect cell, with the atoms held. Those are the states that were stable in r²SCAN or might become so, and the hybrid hasn't tested any other charge. The valence-band top is the perfect cell's highest level, moved by r²SCAN's step from its k-point to the true top, and the gap of 1.2 eV is HSE06's by our DFT code.", "As the Fermi level rises through the gap, the defect's charge goes from 0 to −1. (0/−1) lies 0.25 eV above the valence-band top and 0.97 eV below the conduction-band bottom. No positive state was found to be stable in the gap (though the crossing (+1/0) lies only 0.09 eV inside the valence band).", "Counting from the valence-band top, the study from r²SCAN+rVV10's energies, in the same gap, has (0/−1) at 0.58 eV. Not all of that study's levels are settled.", "At a charge of 0, with four unpaired electrons and 88% of the atoms' spin on one Mn, it has 2 S at 2.34 Å and 2 Se at 2.48 Å, where In had 2 S at 2.49 Å and 2 Se at 2.59 Å. At a charge of −1, with five unpaired electrons and 97% of the atoms' spin on one Mn, it has 2 S at 2.37 Å and 2 Se at 2.52 Å, where In had 2 S at 2.49 Å and 2 Se at 2.59 Å."]}, "run_times": {"this_property": ["Our DFT code, r²SCAN single point, 2 runs (8 atoms): 11 s (48 k-points) and 23 s (200 k-points) on 4 vCPUs (AMD EPYC).", "Our DFT code, r²SCAN single point with band energies (8 atoms, 120 k-points, bands at 172 k-points): 20 s on 16 vCPUs (AMD EPYC).", "Our DFT code, r²SCAN single point with band energies, 2 runs (8 atoms): 12 s (100 k-points, bands at 4 k-points) and 19 s (120 k-points, bands at 5 k-points) on 4 vCPUs (AMD EPYC).", "Our DFT code, HSE06 single point with band energies (8 atoms, 75 k-points, bands at 1 k-point): 78 s on 16 vCPUs (AMD EPYC).", "Our DFT code, r²SCAN DFPT Γ-point phonons, permittivity and Born charges with their ground state (8 atoms, 200 k-points, further k-points of its own for the field's response): 2.6 min on 16 vCPUs (AMD EPYC).", "pydefect, finite-size charge corrections, 50 runs: 2 to 4 s each on 4 vCPUs, summing to 2.0 min.", "Its runs, timed or not, include those on the perfect crystal, and the semilocal search for the defect's structures."]}}